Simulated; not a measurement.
{"step": "CH2C(O)CHC(CH2)O* + O* → CH2C(O)CHC(CH)O* + OH*", "face": "Ru(0001)", "about": "Part of a network of reactions for the thermal atomic layer deposition of Ru on itself. The slab was cut from the crystal at rev-vdW-DF2's lattice (a = 2.711, c = 4.276 Å), and is 6.4 Å thick, with its lowest 50% of atoms held. In rev-vdW-DF2's tests of this slab with Cl, CO and an adatom, a finer k-mesh than the energies' moved an energy of adsorption by up to 0.01 eV (0.5%), a wider cell (where the site was the same) by 0.01 eV (0.6%), and more held layers by 0.07 eV (3.3%), where the percentages are of those energies' mean size.", "method": "Plane-wave PAW DFT in our DFT code. rev-vdW-DF2 made the structures and vibrations, from starts that learned potentials proposed, and r²SCAN+rVV10, optB88-vdW and RPBE are single points on those structures. optB88-vdW is close kin to rev-vdW-DF2, so their agreement shows little, and RPBE has no dispersion, so it binds large fragments too weakly. A star marks what is adsorbed. Each fragment is alone in its cell on a clean face, where a film that grows is crowded and rough. Energies are electronic, with no zero-point energy unless they say so. The slab is Ru64, with its lowest 32 atoms held, in a cell of 1.02 nm² by 22.5 Å, with a dipole correction. Its k-mesh is 2×2 shifted for structures and 3×3 shifted for energies, which are extrapolated from a Gaussian smearing of 0.2 eV. Each energy had a search for lower electronic states. rev-vdW-DF2's also tested for a magnet, and the other methods have spin only where it found one. Wavenumbers are with the slab held still, so by the reduced mass the stretch of a bond to one of its atoms is too low, by up to about half where that atom is much the lighter. Reactants and products are each at their lowest found, and apart, from runs that aren't among those timed here. Atoms count as bonded within 1.22 times the sum of their covalent radii plus 0.1 Å, and hollows of different stacking aren't told apart.", "search": "The learned potential PET-MAD began 18 scans and 40 guesses with the bonds half made, and refined the lowest, which it also tried at 24 other places. Another learned potential climbed from 32 copies of the lowest tops. DFT tried 3 of the lowest paths, and a lower one may exist. Moves between sites and conformers are taken to be faster than the step. One calculator jumped between all these structures, which is the likely cause of any warning on its trajectory's energy.", "known_errors": ["Against 15 barriers of small molecules on Ru, Rh, Ir and NiAl, derived from measurements (three are those of functionals that match molecular beams, one of them RPBE), the mean absolute error was 0.41 eV (46% of the mean size) in rev-vdW-DF2, 0.50 (55%) in r²SCAN+rVV10, 0.35 (39%) in optB88-vdW and 0.16 (18%) in RPBE. On average rev-vdW-DF2 put the 7 from the gas 0.56 eV (77%) too low, the 5 splittings on the surface 0.29 eV (31%) too low and the 3 recombinations 0.28 eV (22%) too high. In rev-vdW-DF2, 29 differences between them of over 0.2 eV (0.87 on average) were 58% off, and 86% had the right sign. So rev-vdW-DF2 missed our pass mark (0.2 eV and 25%, with differences under 50% off and 85% right in sign). RPBE met it. Trends between faces are barely tested. No measured case had a halogen, a precursor or a large ligand, or was on Mo or a silicide.", "A random 162 steps were searched again on PET-MAD alone, about three times as hard and from another seed. In rev-vdW-DF2 its top was over 0.1 eV lower (about 14% of a typical barrier) in 24, and that much higher in 11. Only 10 of the lower ones were converged saddles that lead to the products, and those were at most 0.5 eV lower.", "As a test of the program alone, VASP made r²SCAN+rVV10 single points on the same structures for 1099 steps of smaller fragments without spin. Its barriers differed from our DFT code's by a mean 0.004 eV (0.6% of their mean size), and by at most 0.03."], "outcome": "The top is a saddle that was converged on DFT's forces, with a negative curvature along its mode. DFT relaxations from its two sides gave the structures before and after it. Those could stop at 0.05 eV/Å, so either may be a shelf and no true minimum.", "top_above_the_reactants_eV": {"rev-vdW-DF2": 1.98, "r²SCAN+rVV10": 2.17, "optB88-vdW": 2.03, "RPBE": 1.99, "range": "0.19 eV, 9% of their mean size (0.19 eV without RPBE)"}, "reaction_energy_eV": {"rev-vdW-DF2": 1.16, "r²SCAN+rVV10": 1.23, "optB88-vdW": 1.26, "RPBE": 1.26, "range": "0.10 eV, 8% of their mean size (0.10 eV without RPBE)", "signs": "agree"}, "rates": {"about": "By transition-state theory, at kT/h over the highest in free energy of the top and the two sides, with no tunnelling, diffusion or count of equivalent paths. Where two fragments meet, a constant is per site, and is to be multiplied by both coverages. The adsorbate's atoms vibrate harmonically on a rigid slab, with imaginary modes and those under 50 cm⁻¹ raised to that, which understates the entropy of what is loosely bound.", "°C": [200, 300, 400], "forward": {"rev-vdW-DF2_zero_point_change_to_the_top_eV": -0.18, "rev-vdW-DF2_prefactor_over_the_top_at_300_°C_per_s": "9.6e+12", "log10_rate_constant_per_s": {"rev-vdW-DF2": [-6.3, -2.9, -0.4], "r²SCAN+rVV10": [-8.2, -4.5, -1.8], "optB88-vdW": [-6.8, -3.3, -0.8], "RPBE": [-6.3, -2.9, -0.5], "range": [1.9, 1.6, 1.4], "range_without_RPBE": [1.9, 1.6, 1.4]}}, "backward": {"rev-vdW-DF2_zero_point_change_to_the_top_eV": -0.1, "rev-vdW-DF2_prefactor_over_the_top_at_300_°C_per_s": "3.1e+12", "log10_rate_constant_per_s": {"rev-vdW-DF2": [4.8, 6.1, 7.0], "r²SCAN+rVV10": [3.5, 5.1, 6.2], "optB88-vdW": [5.3, 6.6, 7.4], "RPBE": [5.8, 7.0, 7.8], "range": [2.3, 1.9, 1.6], "range_without_RPBE": [1.8, 1.5, 1.2]}}}, "in_rev-vdW-DF2": {"apart": {"CH2C(O)CHC(CH2)O*": "C to 1 Ru (×3); O to 1 Ru (×2)", "O*": "O to 3 Ru", "CH2C(O)CHC(CH)O*": "C to 2 Ru; C to 1 Ru (×4); O to 1 Ru (×2)", "OH*": "O to 3 Ru"}, "along_the_path": {"before": {"eV_against_the_top_on_the_structures_mesh": -1.9, "parting_C1–H2_Å": 1.09, "forming_H2–O13_Å": 2.49, "bonded": "C to 1 Ru (×3); O to 1 Ru (×2); O to 3 Ru"}, "top": {"eV_against_the_top_on_the_structures_mesh": 0.0, "parting_C1–H2_Å": 1.56, "forming_H2–O13_Å": 1.12, "bonded": "C to 1 Ru (×4); O to 1 Ru (×2); O to 2 Ru"}, "after": {"eV_against_the_top_on_the_structures_mesh": -0.35, "parting_C1–H2_Å": 3.36, "forming_H2–O13_Å": 0.97, "bonded": "C to 1 Ru (×3); O to 1 Ru (×2); O to 3 Ru"}}, "at_the_top": {"bonds_to_the_slab_Å": {"C1–Ru(s)": [2.01], "C4–Ru(s)": [2.53], "O5–Ru(s)": [2.04], "C6–Ru(s)": [2.17], "C9–Ru(s)": [2.19], "O12–Ru(s)": [2.05], "O13–Ru(s)": [2.09, 2.1]}, "own_bonds_Å": {"C1–C4": 1.44, "C4–O5": 1.33, "C4–C6": 1.47, "C6–C8": 1.46, "C8–C9": 1.45, "C8–O12": 1.32}, "bader_charge_e": -1.74, "bader_charges_e": {"C1": -0.33, "C4": 0.6, "O5": -1.02, "C6": -0.14, "C8": 0.63, "C9": -0.16, "O12": -1.05, "O13": -0.96}, "work_function_eV": {"clean": 5.3, "with_it": 5.06}, "d_band_centre_of_the_bonded_atoms_when_clean_eV": -1.46, "largest_move_of_a_slab_atom_Å": 0.06, "wavenumbers_cm-1": "853i 130 142 163 228 250 304 323 346 376 395 418 452 474 508 563 608 622 645 691 722 783 862 912 920 966 989 1113 1128 1179 1215 1289 1329 1363 1403 2987 3029 3045 3065", "structure_Å": "C1 0.00 0.00 2.03; H2 1.31 -0.83 2.04; H3 0.18 0.89 2.65; C4 -1.29 -0.64 2.08; O5 -1.39 -1.97 2.07; C6 -2.56 0.10 2.16; H7 -3.39 -0.45 2.63; C8 -2.66 1.56 2.13; C9 -3.95 2.22 2.22; H10 -4.76 1.61 2.63; H11 -3.90 3.23 2.65; O12 -1.57 2.31 2.05; O13 2.24 -1.29 1.62; Ru(s) -0.01 0.08 0.03; Ru(s) -1.39 -2.31 0.05; Ru(s) -2.77 0.04 0.00; Ru(s) -4.12 2.39 0.04; Ru(s) -1.38 2.42 0.02; Ru(s) 1.38 -2.29 0.00; Ru(s) 2.68 0.01 0.04"}}, "run_times": ["a search for a fragment's poses with the learned potential PET-MAD (76 atoms): 197 s on 16 vCPUs (AMD EPYC).", "a search for a step's saddles with the learned potential PET-MAD (77 atoms): 921 s on 16 vCPUs (AMD EPYC).", "rev-vdW-DF2 search for a saddle and its ends in our DFT code, with the learned potential PET-MAD choosing the steps (77 atoms): 559 s on 16 vCPUs (AMD EPYC).", "rev-vdW-DF2 relaxation of a slab in our DFT code (64 atoms): 29 s on 16 vCPUs (AMD EPYC).", "rev-vdW-DF2 single point on a slab in our DFT code, with a search for lower electronic states, 3 runs (64 to 77 atoms): 16 to 310 s each on 16 vCPUs (AMD EPYC).", "r²SCAN+rVV10 single point on a slab in our DFT code, with a search for lower electronic states, 2 runs (64 to 77 atoms): 127 to 130 s each on 16 vCPUs (AMD EPYC).", "optB88-vdW single point on a slab in our DFT code, with a search for lower electronic states, 2 runs (64 to 77 atoms): 32 to 57 s each on 16 vCPUs (AMD EPYC).", "RPBE single point on a slab in our DFT code, with a search for lower electronic states, 2 runs (64 to 77 atoms): 24 to 48 s each on 16 vCPUs (AMD EPYC).", "searches for saddles and their ends with a learned potential, and not DFT (77 atoms): 15 s on one shared H100.", "rev-vdW-DF2 force constants of an adsorbate by finite differences in our DFT code, 3 runs (77 atoms): 322 to 430 s each on 16 vCPUs (AMD EPYC)."]}